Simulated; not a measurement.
{"series": "on several surfaces: first AlMe₂(OiPr) monomer binds at X–H and loses Me as CH₄; and in this step O₃ enters a C–H bond of the grafted group's OiPr", "what_changes": "the surface", "about": "These values are gathered from the members' own records, and the series may have further members that aren't given here. A pair of members is compared in the methods that have both. The methods disagree on it if two put it in opposite orders, each by more than any stated margin, and it's otherwise too close to tell if one is within that margin. Signs are counted likewise. A percentage is null where the mean size is within the margin. Agreement between methods doesn't show that they're right.", "quantities": [{"quantity": "the adsorption energy, in eV", "methods_and_checks": ["Plane-wave PAW DFT on slabs in the DFT code, with no zero-point terms. A learned potential proposed the structures, r²SCAN+rVV10 converged them, and any other method is a single point on those. This sort of step hasn't been checked against measurements. Where 17 of our saddles' energies from the gas were set against experiments, mostly for small molecules on silicon and metals, r²SCAN+rVV10 was off by 0.38 eV on average (70% of their mean size), and too low in 16. On the same structures the error was 0.30 eV (55%) in rev-vdW-DF2, 0.28 eV (51%) in RPBE. RPBE has no dispersion term, so can put a state that dispersion binds, as it does a large adsorbed molecule, far too high. The methods' agreement is therefore also counted without it."], "members": [{"member": "hydroxylated α-Al₂O₃(0001), with 15.3 bridging OH per nm²", "note": "Its own record lists a doubt. In its adsorbed state the surface is already a radical, so the gas has begun to react. The program warned of one of its states in rev-vdW-DF2 and RPBE.", "r²SCAN+rVV10": -1.39, "HSE06-D3(BJ)": -1.06, "rev-vdW-DF2": -0.89, "RPBE": -0.29, "ωB97M-V": -1.17}, {"member": "α-cristobalite SiO₂(101) with 4.9 single silanols per nm²", "note": "Its own record lists a doubt.", "r²SCAN+rVV10": -0.43, "HSE06-D3(BJ)": -0.28, "rev-vdW-DF2": -0.36, "RPBE": 0.08}], "agreement": {"margin": 0.03, "all methods but RPBE": {"on_each_member's_sign": {"agree": 2, "disagree": 0}, "on_each_pair's_order": {"agree": 1, "disagree": 0}}, "all methods": {"on_each_member's_sign": {"agree": 1, "disagree": 1}, "on_each_pair's_order": {"agree": 1, "disagree": 0}}, "HSE06-D3(BJ) against r²SCAN+rVV10": {"on_each_member's_sign": {"agree": 2, "disagree": 0}, "on_each_pair's_order": {"agree": 1, "disagree": 0}, "mean_difference": 0.24, "mean_absolute_difference_as_percent_of_the_mean_size": 26.4, "mean_absolute_difference_in_changes_between_members_as_percent_of_their_mean_size": 18.7}, "rev-vdW-DF2 against r²SCAN+rVV10": {"on_each_member's_sign": {"agree": 2, "disagree": 0}, "on_each_pair's_order": {"agree": 1, "disagree": 0}, "mean_difference": 0.285, "mean_absolute_difference_as_percent_of_the_mean_size": 31.3, "mean_absolute_difference_in_changes_between_members_as_percent_of_their_mean_size": 44.8}, "RPBE against r²SCAN+rVV10": {"on_each_member's_sign": {"agree": 1, "disagree": 1}, "on_each_pair's_order": {"agree": 1, "disagree": 0}, "mean_difference": 0.805, "mean_absolute_difference_as_percent_of_the_mean_size": 88.5, "mean_absolute_difference_in_changes_between_members_as_percent_of_their_mean_size": 61.5}}}, {"quantity": "the reaction energy, in eV", "methods_and_checks": ["Plane-wave PAW DFT on slabs in the DFT code, with no zero-point terms. A learned potential proposed the structures, r²SCAN+rVV10 converged them, and any other method is a single point on those. This sort of step hasn't been checked against measurements. Where 17 of our saddles' energies from the gas were set against experiments, mostly for small molecules on silicon and metals, r²SCAN+rVV10 was off by 0.38 eV on average (70% of their mean size), and too low in 16. On the same structures the error was 0.30 eV (55%) in rev-vdW-DF2, 0.28 eV (51%) in RPBE. RPBE has no dispersion term, so can put a state that dispersion binds, as it does a large adsorbed molecule, far too high. The methods' agreement is therefore also counted without it."], "members": [{"member": "hydroxylated α-Al₂O₃(0001), with 15.3 bridging OH per nm²", "note": "Its own record lists a doubt.", "r²SCAN+rVV10": -2.91, "HSE06-D3(BJ)": -2.81, "rev-vdW-DF2": -2.58, "RPBE": -1.66, "ωB97M-V": -3.08}, {"member": "α-cristobalite SiO₂(101) with 4.9 single silanols per nm²", "note": "Its own record lists a doubt.", "r²SCAN+rVV10": -2.59, "HSE06-D3(BJ)": -2.48, "rev-vdW-DF2": -2.22, "RPBE": -1.5}], "agreement": {"margin": 0.03, "all methods but RPBE": {"on_each_member's_sign": {"agree": 2, "disagree": 0}, "on_each_pair's_order": {"agree": 1, "disagree": 0}}, "all methods": {"on_each_member's_sign": {"agree": 2, "disagree": 0}, "on_each_pair's_order": {"agree": 1, "disagree": 0}}, "HSE06-D3(BJ) against r²SCAN+rVV10": {"on_each_member's_sign": {"agree": 2, "disagree": 0}, "on_each_pair's_order": {"agree": 1, "disagree": 0}, "mean_difference": 0.105, "mean_absolute_difference_as_percent_of_the_mean_size": 3.8, "mean_absolute_difference_in_changes_between_members_as_percent_of_their_mean_size": 3.1}, "rev-vdW-DF2 against r²SCAN+rVV10": {"on_each_member's_sign": {"agree": 2, "disagree": 0}, "on_each_pair's_order": {"agree": 1, "disagree": 0}, "mean_difference": 0.35, "mean_absolute_difference_as_percent_of_the_mean_size": 12.7, "mean_absolute_difference_in_changes_between_members_as_percent_of_their_mean_size": 12.5}, "RPBE against r²SCAN+rVV10": {"on_each_member's_sign": {"agree": 2, "disagree": 0}, "on_each_pair's_order": {"agree": 1, "disagree": 0}, "mean_difference": 1.17, "mean_absolute_difference_as_percent_of_the_mean_size": 42.5, "mean_absolute_difference_in_changes_between_members_as_percent_of_their_mean_size": 50.0}}}]}